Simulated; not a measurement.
{"formula": "Ba3Ta2N5F2", "space_group": "I4/mmm", "property": "magnetic ground state among collinear orders", "method": {"name": "r²SCAN", "program": "dft", "known_error": "On metals with no moment on V to Ni or in an f shell in our tests, it told rightly whether a magnet has a net moment or is an antiferromagnet in 4 of 7, gave moments to 7 of 18 that have no magnetic order, and made weak magnets' moments several times too large. Its competing phases and elements may have used any of our builds. Put on one zero, their energies agreed within 0.13 meV per atom in nine of ten, but about one magnetic run in fifty ended in another state."}, "notes": ["The moments are spins alone, and a site's is that within a sphere whose radius is about 0.4 of its atom's shortest bond.", "A label such as N2 counts that element's sites, in the structure's order.", "The values with spin–orbit coupling rest on a further run, with no atom moved and the spins started along c. All the others leave it out."], "caution": "Some of these results are doubtful; see the notes after them.", "structure": {"cell": {"a": 4.037, "c": 23.846}, "sites": [["Ba", "2a", 0, 0, 0], ["Ba", "4e", 0, 0, 0.1786], ["Ta", "4e", 0, 0, 0.4181], ["N", "2b", 0, 0, 0.5], ["N", "8g", 0, 0.5, 0.0987], ["F", "4e", 0, 0, 0.2933]], "relaxed_in": "r²SCAN", "starting_structure": "a calculated one from the Alexandria database"}, "values": {"magnetic_order": "ferromagnetic", "kind_of_order_is_decided_in_this_method": false, "net_moment_μB_per_formula_unit": 0.32, "magnetisation_T": 0.019, "site_moments_μB": {"N2": 0.08}, "spin_polarisation_at_fermi_level_percent": -39, "with_spin_orbit": {"sizes_of_spin_moments_μB": {"N": {"from": 0.0, "to": 0.17}}, "net_spin_moment_μB_per_formula_unit": 0.67}, "without_it_on_the_same_k_points": {"sizes_of_spin_moments_μB": {"N": {"from": 0.0, "to": 0.17}}, "net_spin_moment_μB_per_formula_unit": 0.67}, "list_of_orders": [{"order": "parallel spins", "energy_meV_per_magnetic_atom": -4.7}, {"order": "no moments", "energy_meV_per_magnetic_atom": -0.2}, {"order": "parallel spins (0.2 μB on N)", "energy_meV_per_magnetic_atom": 0}, {"order": "spins opposed in all of the N2–N2 pairs at 4.70 Å and all at 7.19 Å (0.2 μB on N)", "energy_meV_per_magnetic_atom": 0.4}]}, "ground_state": {"method": "r²SCAN", "program": "dft", "energy_above_hull_meV_per_atom": 66}, "notes_on_the_results": {"notes": ["By their coarse meshes of k-points, the list's energies can be several meV off.", "The polarisation is averaged over about 0.1 eV, and is negative since it favours the minority spin.", "The magnetic order is undecided, since the lowest states are too close to rank with confidence. One of them has opposed spins and no net moment, and the values are for another. DFT often gives a metal weak moments that the real one lacks, so this one's may not be real.", "This is the lowest state found from 14 collinear starts. The list's distances and energies, per magnetic atom, are from rougher runs with fewer k-points, on the structure relaxed from parallel spins. With the two compared states relaxed and with the full k-points, the best other state (spins opposed in none of the pairs at 4.70 Å and all at 7.19 Å) lies within 0.1 meV per magnetic atom of it. The atoms that count as magnetic here are 4/5 of the N.", "Its states at the Fermi level have no value with spin–orbit coupling, since the ground state and the further runs with it and without it don't all have the same net moment, which may or may not be the coupling's doing."]}}